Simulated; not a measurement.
{"formula": "Cu2HgSiS4", "space_group": "Pmn2_1", "property": "point defect", "of": {"defect": "Mg on Cu's site"}, "method": {"name": "HSE06 supercell at one k-point, with the atoms held where r²SCAN left them after a search in PBEsol, and corrected for its size", "program": "VASP 6.6.1, with our DFT code for the band gap and the permittivities, and pydefect 0.10.1 for the correction", "known_error": "Twenty donors' levels were 0.13 eV from measured ones on average, but the eight deeper than 0.1 eV were 0.3 off and the worst 1.2."}, "notes": ["Charges from +1 to −1 were calculated, in a supercell of 64 atoms whose images lie 11.8 Å apart. There, at one mean-value k-point, away from Γ, VASP relaxed ten defect structures with PBEsol, and then, with r²SCAN, the best at each charge that the defect held. A relaxation stops, often at its first step in the second functional, once it is predicted to gain under 4 meV more in the first or 8 meV in the second, and that gain is counted. One that runs out of steps may have up to 50 meV left. The size correction (after Kumagai and Oba) uses a static permittivity of 10.2 to 15.0 by axis.", "VASP then ran HSE06 on three of the defect's structures and on the perfect cell, with the atoms held. Those are the states that were stable in r²SCAN or might become so, and the hybrid hasn't tested any other charge. The valence-band top is the perfect cell's highest level, moved by r²SCAN's step from its k-point to the true top, and the gap of 1.6 eV is HSE06's by our DFT code. These values leave out spin–orbit coupling, which hardly changes the ground state's gap.", "A DX centre isn't ruled out, since the search has missed that deep state of charge −1 in other such donors. Only the nearest neighbours are listed, so longer bonds may be left out.", "A shallow level's depth isn't the hybrid's own, since the model takes its mass and permittivity from the study in r²SCAN.", "The remaining notes are on the crystal's structure and ground state.", "r²SCAN puts Cu's and Ag's filled d levels too high, so such a compound's gap is typically 0.6 to 1.1 eV too narrow, and can close."], "caution": "Some of these results are doubtful; see the notes after them.", "structure": {"cell": {"a": 7.609, "b": 6.447, "c": 6.266}, "sites": [["Cu", "4b", 0.2489, 0.1734, 0], ["Hg", "2a", 0, 0.3478, 0.4948], ["Si", "2a", 0, 0.6813, 0.0055], ["S", "2a", 0, 0.3576, 0.0893], ["S", "2a", 0, 0.7116, 0.6647], ["S", "4b", 0.2228, 0.8407, 0.1362]], "relaxed_in": "r²SCAN", "starting_structure": "a calculated one from the Materials Project"}, "values": {"host_band_gap_eV": 1.64, "stable_charges": [1, 0], "further_charges_may_be_stable": true, "transition_levels": [{"charges": "+1/0", "above_valence_band_eV": 1.62, "below_conduction_band_eV": 0.02, "kind": "shallow donor"}]}, "ground_state": {"method": "r²SCAN", "program": "our DFT code", "energy_above_hull_meV_per_atom": 0, "magnetic_order": "none"}, "notes_on_the_results": {"notes": ["As the Fermi level rises through the gap, the defect's charge goes from +1 to 0. (+1/0) is shallow: no deeper state of its electron was found, and a hydrogen-like model with a calculated band mass of 0.22 free-electron masses binds it by roughly 0.02 eV. No negative state was found to be stable in the gap (though the crossing (+1/−1) lies only 0.14 eV inside the conduction band).", "Counting from the valence-band top, the study from r²SCAN's energies, in the same gap, has (+1/0) shallow, about 0.02 eV from the conduction-band bottom by a hydrogen-like model.", "At a charge of +1, it has 4 S at 2.42 Å, where Cu had 4 S at 2.30 Å.", "In HSE06 some of the charge is in a band at a charge of 0, so that state is left out.", "These further numbers aren't settled. A state at a charge of 0 isn't counted, since some of the charge is in a band. If it is counted, then by HSE06's own states, at +1, 0 and −1, (+1/0) lies 0.35 eV inside the conduction band. The energy of so spread an electron depends on the cell. At its one k-point, the perfect crystal's lowest empty level lies 0.63 eV above the conduction-band bottom, and the electron gains up to 0.11 eV by exchange with itself."]}, "run_times": {"this_property": ["Our DFT code, r²SCAN single point (16 atoms, 36 k-points): 13 s on 4 vCPUs (AMD EPYC).", "Our DFT code, HSE06 single point with band energies (16 atoms, 54 k-points, bands at 2 k-points): 2.4 min on 16 vCPUs (AMD EPYC).", "Our DFT code, r²SCAN single point with band energies (16 atoms, 64 k-points, bands at 4 k-points): 13 s on 4 vCPUs (AMD EPYC).", "Our DFT code, r²SCAN DFPT Γ-point phonons, permittivity and Born charges with their ground state (16 atoms, 120 k-points, 504-point k-mesh for the density and further k-points of its own for the field's response): 3.1 min on 16 vCPUs (AMD EPYC).", "pydefect, finite-size charge corrections, 11 runs: 2 s each on 4 vCPUs, summing to 22 s.", "Its runs, timed or not, include those on the perfect crystal, and the semilocal search for the defect's structures."]}}